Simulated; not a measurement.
{"formula": "YCo12B6", "space_group": "R-3m", "property": "electric field gradients and quadrupole couplings", "method": {"name": "r²SCAN", "program": "dft", "known_error": "In our tests on 74 crystals, none a known magnet or with a U, 83 quadrupole couplings lay typically 10% from the measured ones, but small ones can be far off, and in four salts with nearly degenerate d orbitals Fe's Mössbauer splittings were mostly 1.6 to 3 times too large."}, "notes": ["The gradients are for atoms at rest. Vzz is the tensor's principal value of largest size. A coupling is the size of eQVzz/h, for the isotope's tabulated quadrupole moment Q (Stone, IAEA, INDC(NDS)-0833, 2021). A site's number counts its element's sites in the structure's order.", "The gradients are those of the magnetic state, whose order, uneven filling of the orbitals or slight distortion can give a site a gradient or an asymmetry that the structure's symmetry forbids. Where it makes a site's atoms differ, the largest is given. An NQR line leaves out the hyperfine field of that order, which would split it.", "The remaining notes are on the crystal's structure and ground state.", "r²SCAN puts the magnetic metals Cr, Fe and Co too low in energy beside many of their compounds, so one that has been made can seem unstable, most of all where that element is among its competing phases.", "r²SCAN can give a metal moments that are too large, or that the real one lacks, and can choose the wrong order."], "caution": "Some of these results are doubtful; see the notes after them.", "structure": {"cell": {"a": 9.342, "c": 7.358}, "sites": [["Y", "3a", 0, 0, 0], ["Co", "18g", 0.3674, 0, 0.5], ["Co", "18h", 0.0907, 0.9093, 0.3671], ["B", "18h", 0.1493, 0.8507, 0.6199]], "relaxed_in": "r²SCAN", "starting_structure": "a calculated one from the Materials Project"}, "values": {"sites": {"Y": {"Vzz_1e21_V_per_m2": -2.28, "asymmetry": 0.0}, "Co1": {"Vzz_1e21_V_per_m2": 2.48, "asymmetry": 0.77, "isotope": "59Co", "quadrupole_coupling_size_MHz": 25.2, "highest_NQR_line_MHz": 5.06}, "Co2": {"Vzz_1e21_V_per_m2": -3.21, "asymmetry": 0.31, "isotope": "59Co", "quadrupole_coupling_size_MHz": 32.6, "highest_NQR_line_MHz": 6.92}, "B": {"Vzz_1e21_V_per_m2": 0.73, "asymmetry": 0.66, "Vzz_axis": "at 68° to its shortest bond (to Co)", "isotope": "11B", "quadrupole_coupling_size_MHz": 0.715, "highest_NQR_line_MHz": 0.382}}}, "ground_state": {"method": "r²SCAN", "program": "dft", "energy_above_hull_meV_per_atom": 22, "magnetic_order": "ferromagnetic"}, "notes_on_the_results": {"notes": ["By Löwdin's projections, B's p orbital along the axis of Vzz holds 0.91 electrons, and the two across it 0.96 each on average. These counts move charge from anions to cations, so they compare only between sites with like neighbours, and to about 0.03 electron. In our tests an imbalance of under 0.2 electron followed the gradient poorly.", "At Y, Co1 and Co2, a coarser mesh of k-points may change the gradient by up to a quarter, or by 0.04 × 10²¹ V/m² where it is small."]}, "run_times": {"this_property": ["r²SCAN single point with electric field gradients, 2 runs (19 atoms, spin-polarised): 70 s (540 k-points) and 73 s (11×11×11 k-mesh) on 16 vCPUs.", "r²SCAN single point (19 atoms, 1,024 k-points, spin-polarised): 87 s on 16 vCPUs (AMD EPYC).", "Together these used 61 vCPU-minutes."]}}